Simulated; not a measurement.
{"formula": "K3Bi2NpS6", "space_group": "C2/m", "property": "orbital make-up of the electronic states", "method": {"name": "r²SCAN+rVV10, with Löwdin's projections of the states", "program": "our DFT code", "known_error": "In our tests on 61 crystals, our DFT code and VASP agreed within 0.05 eV on a centre and 1 point on a share nine times in ten, but another choice of orbitals often changes a share by 10 to 60% of itself, and typically moves a centre by 0.1 eV, or by 0.3 for an early metal's d and 0.7 for a metal's p."}, "notes": ["Our DFT code projects the states on free atoms' orbitals, made orthogonal by Löwdin's method, and our own script averages over energy, so counts and shares are approximate.", "A shell's centre is the mean energy of the middle 80% of its filled states, over all its element's atoms, and its marks are the means around their 10% and 90% points. Its count includes its share of the bonds, so a formally empty shell has one too.", "Energies are from the valence-band top, and states are counted down to −12 eV, or −17 for K 3p, Bi 6s, Bi 6p, Np 6d and S 3p. A shell may have gaps between its marks, so its centre is a mean and needn't be a level. Weight in a distant band can pull a mark far out, and the centre too.", "In reality the 5f states of Np are much changed by spin–orbit coupling and by correlation, which are left out, so their figures are only a rough guide.", "The shares of the highest filled and the lowest empty state are means over any states that are degenerate with them. Those within 0.3 eV can differ, since a flatter band nearby can outweigh that state.", "The rest of the states lies in shells that aren't named, such as most elements' outer s, or in no orbital, as between the atoms. Most metals' empty p shells aren't projected on, so their neighbours' counts and shares take in part of that weight.", "The d shell of Np is wide enough to take in part of the neighbours' states, so its weight in the filled states can be too high.", "These states are calculated without spin–orbit coupling, which would split Bi 6p, and could mix or swap the make-up of the band edges.", "The remaining notes are on the crystal's structure and ground state.", "A partly filled 5f shell has several states in r²SCAN, and a calculation can end in one that is up to 0.1 eV per atom above the lowest, with another gap and another ranking of the magnetic orders.", "The ground state's moments on neptunium are the spins alone, without the orbital moments that spin–orbit coupling brings. The real moments on neptunium, and their order, may be quite different, or they may vanish.", "r²SCAN puts the filled 5f levels of neptunium too high and the empty ones too low, so the real gap may be much wider than r²SCAN's.", "The ground state's two gaps alone don't show whether spin–orbit coupling has inverted the bands.", "With spin–orbit coupling a gap in r²SCAN+rVV10 is usually too narrow, unless the bands are inverted, so it needn't be nearer the real one than the gap without.", "r²SCAN+rVV10 can choose the wrong magnetic order, or give one to a crystal that really has none."], "caution": "The crystal's structure or ground state is in some doubt; see the notes after the results.", "values": {"filled_shells": {"K 3p": {"electrons_per_atom": 6.0, "centre_eV": -14.33, "lower_mark_eV": -14.5, "upper_mark_eV": -14.0}, "Bi 6s": {"electrons_per_atom": 2.0, "centre_eV": -10.81, "lower_mark_eV": -14.1, "upper_mark_eV": -3.6}, "Bi 6p": {"electrons_per_atom": 2.1, "centre_eV": null, "lower_mark_eV": null, "upper_mark_eV": -3.5}, "Np 6d": {"electrons_per_atom": 1.9, "centre_eV": null, "lower_mark_eV": null, "upper_mark_eV": -2.1}, "Np 5f": {"electrons_per_atom": 4.2, "centre_eV": -0.32, "lower_mark_eV": -1.9, "upper_mark_eV": 0.0}, "S 3p": {"electrons_per_atom": 4.9, "centre_eV": -3.03, "lower_mark_eV": -4.7, "upper_mark_eV": -2.0}}, "shares_within_0.3_eV_of_the_valence_band_top_percent": {"Np 5f": 89, "S 3p": 8, "Bi 6p": 1, "the rest": 1}, "shares_within_0.3_eV_of_the_conduction_band_bottom_percent": {"Bi 6p": 48, "S 3p": 19, "Np 5f": 15, "Np 6d": 1, "the rest": 17}, "shares_of_the_highest_filled_state_percent": {"Np 5f": 86, "S 3p": 12, "the rest": 2}, "shares_of_the_lowest_empty_state_percent": {"Bi 6p": 49, "S 3p": 20, "Np 5f": 9, "the rest": 22}}, "structure": {"cell": {"a": 7.145, "b": 12.374, "c": 7.684, "beta": 108.04}, "sites": [["K", "2a", 0, 0, 0], ["K", "4g", 0, 0.332, 0], ["Bi", "4h", 0, 0.1665, 0.5], ["Np", "2d", 0, 0.5, 0.5], ["S", "4i", 0.2389, 0, 0.7128], ["S", "8j", 0.2367, 0.334, 0.7123]], "relaxed_in": "r²SCAN+rVV10", "starting_structure": "a calculated one from the Alexandria database"}, "ground_state": {"method": "r²SCAN+rVV10", "program": "our DFT code", "energy_above_hull_meV_per_atom": 0, "magnetic_order": "antiferromagnetic", "kind_of_order_is_decided_in_this_method": false}, "notes_on_the_results": {"notes": ["Part of Bi 6p lies far down, among the s bands, which pull its lower mark down to −12.3 eV, and can pull its centre too, which comes out at −5.15 eV, so neither is given as a value.", "Part of Np 6d lies far down, among the s bands, which pull its lower mark down to −13.2 eV, and can pull its centre too, which comes out at −5.14 eV, so neither is given as a value.", "The highest energy at which K 3p holds most of the states is −14.01 eV, with no empty range between that and the next filled states.", "The remaining notes are on the crystal's structure and ground state.", "Its orders lie further apart than couplings of spins could put them, mostly by their fillings of the 5f orbitals, so the order is in doubt."]}, "run_times": {"this_property": ["Our DFT code, r²SCAN+rVV10 single point with density of states (24 atoms, 36 k-points, 336-point k-mesh for the density of states, spin-polarised): 12 min on 16 vCPUs (Intel Xeon)."]}}